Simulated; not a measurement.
{"formula": "Ge3Si", "space_group": "P-4m2", "property": "electric field gradients and quadrupole couplings", "method": {"name": "r²SCAN", "program": "dft", "known_error": "In our tests on 74 crystals, 83 quadrupole couplings of various elements lay typically 10% from the measured ones, and within 25% four times in five, though small ones can be far off."}, "notes": ["The gradients are for atoms at rest. Vzz is the tensor's principal value of largest size. A coupling is the size of eQVzz/h, for the isotope's tabulated quadrupole moment Q (Stone, IAEA, INDC(NDS)-0833, 2021). A site's number counts its element's sites in the structure's order."], "caution": "Some of these results are doubtful; see the notes after them.", "structure": {"cell": {"a": 3.967, "c": 5.604}, "sites": [["Ge", "1a", 0, 0, 0], ["Ge", "2g", 0, 0.5, 0.2557], ["Si", "1c", 0.5, 0.5, 0.5]], "relaxed_in": "r²SCAN", "starting_structure": "an ordered model of a disordered alloy, made by putting other elements into a structure from the Materials Project or the Crystallography Open Database and relaxing it with the learned potential PET-OMat"}, "values": {"sites": {"Ge1": {"Vzz_1e21_V_per_m2": -0.161, "asymmetry": 0.0, "Vzz_axis": "along c", "isotope": "73Ge", "quadrupole_coupling_size_MHz": 0.761, "highest_NQR_line_MHz": 0.127}, "Ge2": {"Vzz_1e21_V_per_m2": -1.64, "asymmetry": 0.98, "isotope": "73Ge", "quadrupole_coupling_size_MHz": 7.79, "highest_NQR_line_MHz": 1.19}, "Si": {"Vzz_1e21_V_per_m2": 0.111, "asymmetry": 0.0}}}, "ground_state": {"method": "r²SCAN", "program": "dft", "energy_above_hull_meV_per_atom": 8, "magnetic_order": "none"}, "notes_on_the_results": {"notes": ["By Löwdin's projections, Ge1's p orbital along the axis of Vzz holds 0.90 electrons, and the two across it 0.89 each on average; Ge2's p orbital along the axis of Vzz holds 0.93 electrons, and the two across it 0.91 each on average. These counts move charge from anions to cations, so they compare only between sites with like neighbours, and to about 0.03 electron. In our tests an imbalance of under 0.2 electron followed the gradient poorly.", "Where the asymmetry is near 1, Vzz's sign and axis say little.", "The remaining notes are on the crystal's structure and ground state.", "At its size, the gap in r²SCAN is typically 20 to 40% too narrow, by our tests, and can be under half the real one."]}, "run_times": {"this_property": ["r²SCAN single point with electric field gradients (4 atoms, 490 k-points): 5 s on 4 vCPUs (AMD EPYC).", "r²SCAN single point (4 atoms, 490 k-points): 7 s on 4 vCPUs (AMD EPYC).", "Together these used 48 vCPU-seconds."]}}